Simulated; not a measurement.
{"formula": "ZnHfF6", "space_group": "Fm-3m", "property": "spin–orbit splittings at the band edges", "method": {"name": "r²SCAN with spin–orbit coupling", "program": "dft", "known_error": "In our tests on 11 semiconductors with no atom heavier than tellurium, r²SCAN's split-off energies were typically 5% under the measured ones (in Carrier and Wei, arXiv:cond-mat/0403409), while its gaps are usually too narrow, and its spin splittings have had only one test against measurement (Sakano et al., arXiv:1205.3005)."}, "notes": ["The bands, and so the gap, were made self-consistent with spin–orbit coupling, with no atom moved.", "The crystal has an inversion, which with time reversal keeps every level twofold, so no band's spins are split.", "The remaining notes are on the crystal's structure and ground state.", "The gap of a halide in r²SCAN is typically 25 to 35% too narrow, by our tests."], "values": {"r²SCAN_gap_without_the_coupling_eV": 6.89, "r²SCAN_gap_with_the_coupling_eV": 6.83, "valence_top_at": "L", "conduction_bottom_at": "Γ", "valence_spin_splitting_meV": 0, "valence_spin_splitting_coefficient_α_eV_Å": 0, "conduction_spin_splitting_meV": 0, "conduction_spin_splitting_coefficient_α_eV_Å": 0}, "structure": {"cell": {"a": 8.029}, "sites": [["Zn", "4a", 0, 0, 0], ["Hf", "4b", 0.5, 0.5, 0.5], ["F", "24e", 0.251, 0, 0]], "relaxed_in": "r²SCAN", "starting_structure": "a calculated one from the Open Quantum Materials Database"}, "ground_state": {"method": "r²SCAN", "program": "dft", "energy_above_hull_meV_per_atom": 14, "magnetic_order": "none"}, "notes_on_the_results": {"notes": ["Without the coupling, neither edge is a threefold level that lies clear of the other bands, so no split-off energy is given."]}, "run_times": {"this_property": ["r²SCAN+SOC single point with band energies (8 atoms, 4×4×4 k-mesh, with a search for the band edges over many further k-points): 6 s on 16 vCPUs (AMD EPYC)."]}}